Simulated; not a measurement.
{"formula": "Ti6FeZn5", "space_group": "Immm", "property": "orbital make-up of the electronic states", "method": {"name": "r²SCAN, with Löwdin's projections of the states", "program": "our DFT code", "known_error": "In our tests on 61 crystals, our DFT code and VASP agreed within 0.05 eV on a centre and 1 point on a share nine times in ten, but another choice of orbitals often changes a share by 10 to 60% of itself, and typically moves a centre by 0.1 eV, or by 0.3 for an early metal's d and 0.7 for a metal's p."}, "notes": ["Our DFT code projects the states on free atoms' orbitals, made orthogonal by Löwdin's method, and our own script averages over energy, so counts and shares are approximate.", "A shell's centre is the mean energy of the middle 80% of its filled states, over all its element's atoms, and its marks are the means around their 10% and 90% points. Its count includes its share of the bonds, so a formally empty shell has one too.", "In our tests against measurement (in arXiv:1505.05245 and arXiv:2007.11150), r²SCAN put the d states of Zn and Cd 1.6 to 3.2 eV too high.", "Energies are from the Fermi level, and states are counted down to −12 eV, or −17 for Ti 3d and Zn 3d. A shell may have gaps between its marks, so its centre is a mean and needn't be a level. Weight in a distant band can pull a mark far out, and the centre too.", "Densities of states are of both spins, and are converged to about 5%, except beside narrow peaks and in dips. Those at the Fermi level are averaged over about 0.1 eV, so beside a steep edge they take in its tail.", "The rest of the states lies in shells that aren't named, such as most elements' outer s, or in no orbital, as between the atoms. Most metals' empty p shells aren't projected on, so their neighbours' counts and shares take in part of that weight.", "The remaining notes are on the crystal's structure and ground state.", "r²SCAN puts the magnetic metals Cr, Fe and Co too low in energy beside many of their compounds, so one that has been made can seem unstable, most of all where that element is among its competing phases.", "r²SCAN can give a metal moments that are too large, or that the real one lacks, and can choose the wrong order."], "caution": "The crystal's structure or ground state is in some doubt; see the notes after the results.", "values": {"filled_shells": {"Ti 3d": {"electrons_per_atom": 3.1, "centre_eV": -1.7, "lower_mark_eV": -4.5, "upper_mark_eV": -0.4}, "Fe 3d": {"electrons_per_atom": 6.8, "centre_eV": -2.3, "lower_mark_eV": -3.4, "upper_mark_eV": -1.1}, "Zn 3d": {"electrons_per_atom": 9.9, "centre_eV": -7.46, "lower_mark_eV": -7.7, "upper_mark_eV": -7.2}}, "states_at_the_fermi_level_per_eV_per_atom": 0.55, "mean_states_per_eV_per_atom_in_ranges_from_the_fermi_level": {"−1.5 to 0 eV": 0.79, "−0.3 to 0 eV": 0.44, "0 to 0.3 eV": 0.83, "0 to 1.5 eV": 1.11}, "shares_at_the_fermi_level_percent": {"Ti 3d": 80, "Fe 3d": 8, "Zn 3d": 1, "the rest": 11}, "states_at_the_fermi_level_per_eV_per_atom_of_its_element": {"Ti 3d": 0.88, "Fe 3d": 0.5, "Zn 3d": 0.011}}, "structure": {"cell": {"a": 4.404, "b": 6.24, "c": 13.14}, "sites": [["Ti", "4g", 0, 0.2365, 0], ["Ti", "8l", 0, 0.2587, 0.3396], ["Fe", "2b", 0, 0.5, 0.5], ["Zn", "2c", 0.5, 0.5, 0], ["Zn", "4i", 0, 0, 0.1742], ["Zn", "4j", 0.5, 0, 0.3323]], "relaxed_in": "r²SCAN", "starting_structure": "a calculated one from the Alexandria database"}, "ground_state": {"method": "r²SCAN", "program": "our DFT code", "energy_above_hull_meV_per_atom": 42, "magnetic_order": "antiferromagnetic"}, "notes_on_the_results": {"notes": ["Within 1.5 eV of the Fermi level the density of states, per eV and atom and averaged over about 0.1 eV, is highest (1.36) at +1.10 eV. Within 1.5 eV of the Fermi level it is lowest (0.42) at −0.15 eV.", "The remaining notes are on the crystal's structure and ground state.", "In its magnetic order, a distortion shifts atoms by up to 0.03 Å, which is averaged out in the structure that is given."]}, "run_times": {"this_property": ["Our DFT code, r²SCAN single point with density of states (24 atoms, 9×9×9 k-mesh, 16×16×16 k-mesh for the density of states, spin-polarised): 16 min on 16 vCPUs (AMD EPYC)."]}}